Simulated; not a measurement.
{"material": "amorphous Si₅₀Al₁₈Sr₁₈Ti₁₄ oxide", "family": "silicate glasses and oxynitrides", "design": {"base": "Si", "second": "Al", "second_percent": 18, "third": "Ti", "third_percent": 14, "fourth": "Sr", "fourth_percent": 18, "nitrogen": 0}, "nominal_atomic_percent": {"Al": 6.59, "O": 63.37, "Si": 18.32, "Sr": 6.59, "Ti": 5.13}, "method": "One cell of this glass, which learned potentials quenched from the melt and DFT then relaxed. One cell's values scatter about the glass's. Springs kept the hot anions from pairing. So fast a quench leaves more disorder than a real glass has, and the composition may really crystallise or unmix. VASP then calculated the cells in r²SCAN+rVV10 at one k-point, without spin. A cell counts as relaxed if no force is over 0.15 eV/Å. A learned potential proposes how the ions follow a strain or a field, and directions in which it slides are pinned. That can leave one cell's modulus a fifth too high. The moduli are Voigt's averages, an upper bound. Neighbours are counted within 1.32 times the cation's usual distance to its three nearest anions, and their means are over the cations. The mean bond length averages each kind of bond's median. The formation energy is from the elements' crystals and molecules, whose runs had their own cutoff and k-meshes, with no correction. The electrons' responses are plain r²SCAN's. The spectrum is of independent electrons on a finer mesh, with the empty bands raised by HSE06's shift. Tauc's line is fitted where α is 30,000 to 200,000 per cm, and no gap is given where it ends well below the cells' lowest transitions. The index is at 633 nm, from ε∞ in a finite field, with that spectrum's dispersion.", "check_against_measurements": {"summary": "Against measurements on dense films and bulk glasses of oxides and oxynitrides, this method's mean error, and its root-mean-square error in a change, were: density 1% low and 5% (45 cases); Young's modulus 18% low and 21% (29 cases); index 1% high and 3% (34 cases); dielectric constant κ 3% low and 37% (76 cases); Tauc gap 13% low and 23% (31 cases, and 1 with no value). Over amorphous materials of all sorts, they were 1% high and 2% for 50 bond lengths, and 1% high and 13% for 53 coordination numbers. No formation energy or thermal conductivity was compared.", "properties": {"density": {"bar": "met", "least_change_taken_as_resolved": "12%"}, "Young's modulus": {"bar": "missed, with an error in a change of 21% (23% among films), against a bar of 11% and 64% for predicting no change", "least_change_taken_as_resolved": "26%"}, "refractive index": {"bar": "missed, with an error in a change of 4.1% among films, against a bar of 3.5% and 19% for predicting no change", "least_change_taken_as_resolved": "7%"}, "dielectric constant κ": {"bar": "missed, with an error in a change of 37% (45% among films), against a bar of 15% and 90% for predicting no change", "least_change_taken_as_resolved": "45%"}, "Tauc gap": {"bar": "missed, with an error in a change of 23%, against a bar of 9% and 39% for predicting no change", "least_change_taken_as_resolved": "26%"}, "mean bond length": {"bar": "missed, with an error in a change of 2.7% among films, against a bar of 2% and 22% for predicting no change", "least_change_taken_as_resolved": "4%"}, "mean coordination number": {"bar": "missed, with an error in a change of 13% (15% among films), against a bar of 10% and 69% for predicting no change", "least_change_taken_as_resolved": "17%"}}}, "atoms_in_the_cell": {"Al": 6, "O": 61, "Si": 18, "Sr": 6, "Ti": 5}, "density_g_per_cm3": 3.017, "youngs_modulus_gpa": 70.543, "mean_coordination": 4.657, "mean_bond_length_angstrom": 1.948, "formation_energy_ev_per_atom": -3.137, "static_dielectric_constant": 6.638, "refractive_index": 1.65, "tauc_gap_ev": 4.705, "bulk_modulus_gpa": 55.824, "shear_modulus_gpa": 27.355, "electronic_dielectric_constant": 2.667, "hse06_gap_between_levels_at_gamma_ev": 4.257, "failures": [], "structure_from_the_learned_potential": {"cubic_cell_side_angstrom": 11.022, "positions_angstrom": {"Al": [[9.65, 2.638, 0.275], [10.228, 10.631, 3.925], [4.033, 8.413, 7.361], [6.841, 5.359, 1.326], [6.547, 4.464, 7.116], [7.994, 1.291, 2.528]], "O": [[7.33, 4.753, 2.888], [10.335, 4.242, 11.007], [5.758, 6.717, 1.453], [7.37, 3.126, 6.335], [9.997, 1.936, 6.697], [5.724, 7.759, 6.744], [7.465, 8.091, 8.71], [10.181, 9.971, 5.576], [4.192, 5.714, 3.901], [9.102, 3.391, 4.408], [3.307, 0.452, 3.644], [3.447, 7.757, 5.73], [2.584, 9.06, 8.253], [3.582, 3.212, 3.951], [8.151, 8.471, 6.215], [1.671, 5.056, 3.693], [7.831, 0.165, 6.092], [8.495, 0.267, 1.206], [7.252, 10.57, 9.638], [10.725, 6.797, 0.557], [5.97, 1.772, 10.415], [6.526, 4.056, 8.811], [8.269, 5.799, 0.427], [0.719, 0.341, 3.54], [4.458, 10.088, 6.782], [2.232, 1.01, 1.38], [10.017, 9.364, 2.681], [6.354, 1.286, 2.972], [10.387, 6.815, 8.835], [2.4, 2.422, 10.309], [2.767, 7.154, 1.702], [2.095, 9.552, 2.214], [4.975, 5.11, 6.556], [8.969, 0.832, 3.918], [1.621, 5.957, 9.924], [0.989, 2.918, 8.183], [3.476, 4.078, 8.594], [7.276, 8.835, 2.045], [9.893, 5.173, 2.453], [1.719, 10.935, 10.032], [3.138, 1.491, 7.913], [6.131, 4.055, 0.376], [3.946, 6.756, 8.338], [7.599, 5.93, 7.101], [4.679, 9.077, 2.06], [9.274, 9.881, 8.043], [2.386, 5.366, 6.612], [3.314, 8.955, 10.877], [4.484, 1.34, 5.907], [10.87, 4.306, 6.344], [8.831, 2.806, 1.894], [5.85, 7.867, 3.986], [8.341, 2.797, 10.138], [3.444, 4.32, 1.686], [0.363, 6.96, 5.272], [5.963, 1.185, 7.875], [9.075, 9.027, 10.623], [0.841, 8.559, 10.046], [4.559, 10.841, 9.204], [1.474, 2.279, 5.66], [10.961, 1.536, 0.109]], "Si": [[8.807, 9.962, 6.448], [3.231, 8.634, 1.448], [7.253, 7.512, 7.202], [5.914, 8.036, 2.362], [4.455, 0.537, 7.516], [2.027, 0.076, 2.704], [6.002, 0.513, 9.357], [2.531, 2.735, 8.72], [0.35, 2.791, 6.683], [6.771, 3.207, 10.15], [3.193, 4.645, 3.204], [2.203, 9.411, 9.778], [0.43, 6.961, 10.046], [8.285, 9.378, 9.274], [8.775, 4.077, 3.017], [1.483, 1.217, 10.946], [9.789, 5.499, 0.821], [3.675, 5.368, 7.581]], "Sr": [[9.447, 4.687, 8.545], [0.638, 7.368, 2.815], [4.622, 2.206, 1.591], [0.395, 8.396, 7.241], [5.694, 10.551, 4.586], [3.716, 5.81, 10.854]], "Ti": [[8.525, 2.006, 5.594], [4.815, 6.827, 5.161], [1.047, 5.391, 5.418], [3.104, 1.817, 4.939], [8.783, 9.563, 1.331]]}}, "structure_relaxed_by_dft": {"cubic_cell_side_angstrom": 10.985, "positions_angstrom": {"Al": [[9.616, 2.63, 0.271], [10.195, 10.594, 3.921], [4.02, 8.399, 7.309], [6.819, 5.347, 1.325], [6.493, 4.42, 7.08], [7.974, 1.287, 2.497]], "O": [[7.307, 4.756, 2.894], [10.312, 4.228, 10.965], [5.746, 6.713, 1.434], [7.33, 3.096, 6.305], [9.968, 1.857, 6.653], [5.705, 7.738, 6.709], [7.434, 8.022, 8.691], [10.154, 9.93, 5.566], [4.169, 5.719, 3.851], [9.092, 3.37, 4.403], [3.305, 0.47, 3.667], [3.434, 7.752, 5.673], [2.58, 9.046, 8.202], [3.595, 3.22, 3.96], [8.149, 8.404, 6.197], [1.641, 5.032, 3.693], [7.782, 0.132, 6.048], [8.511, 0.286, 1.171], [7.195, 10.471, 9.672], [10.714, 6.779, 0.557], [5.94, 1.747, 10.413], [6.453, 4.024, 8.778], [8.248, 5.786, 0.427], [0.715, 0.363, 3.561], [4.453, 10.069, 6.728], [2.234, 1.01, 1.392], [10.003, 9.334, 2.674], [6.339, 1.28, 2.949], [10.33, 6.814, 8.809], [2.445, 2.409, 10.279], [2.751, 7.128, 1.687], [2.085, 9.527, 2.234], [4.931, 5.082, 6.515], [8.929, 0.816, 3.893], [1.631, 5.956, 9.851], [0.978, 2.845, 8.179], [3.451, 4.073, 8.55], [7.257, 8.85, 2.029], [9.872, 5.166, 2.456], [1.717, 10.919, 9.984], [3.16, 1.509, 7.833], [6.096, 4.047, 0.383], [3.929, 6.755, 8.29], [7.554, 5.875, 7.062], [4.659, 9.063, 2.071], [9.215, 9.85, 8.03], [2.345, 5.364, 6.575], [3.312, 8.953, 10.845], [4.561, 1.373, 5.876], [10.783, 4.284, 6.402], [8.795, 2.809, 1.887], [5.868, 7.841, 3.971], [8.299, 2.799, 10.107], [3.379, 4.285, 1.668], [0.318, 6.92, 5.261], [5.999, 1.16, 7.879], [9.077, 8.958, 10.591], [0.848, 8.547, 10.003], [4.526, 10.8, 9.162], [1.476, 2.341, 5.632], [10.941, 1.549, 0.112]], "Si": [[8.772, 9.91, 6.428], [3.214, 8.613, 1.448], [7.227, 7.461, 7.174], [5.905, 8.028, 2.348], [4.487, 0.547, 7.472], [2.025, 0.089, 2.727], [5.977, 0.482, 9.361], [2.533, 2.719, 8.686], [0.327, 2.762, 6.679], [6.724, 3.189, 10.123], [3.158, 4.634, 3.191], [2.211, 9.399, 9.731], [0.432, 6.953, 10.005], [8.252, 9.31, 9.264], [8.753, 4.07, 3.021], [1.498, 1.226, 10.916], [9.772, 5.485, 0.822], [3.638, 5.366, 7.542]], "Sr": [[9.372, 4.694, 8.53], [0.628, 7.34, 2.825], [4.595, 2.195, 1.605], [0.398, 8.361, 7.211], [5.686, 10.509, 4.54], [3.712, 5.781, 10.814]], "Ti": [[8.482, 1.974, 5.564], [4.801, 6.808, 5.121], [0.98, 5.341, 5.41], [3.131, 1.84, 4.968], [8.783, 9.541, 1.315]]}}, "run_times": ["melt and quench on the learned potential PET-MAD-S 1.6 (with VASP's single points, to correct its pressure), 6 runs (96 to 101 atoms): 6,703 to 8,510 s each on 4 vCPUs (AMD EPYC).", "r²SCAN+rVV10 relaxation in VASP, 6 runs (96 to 101 atoms): 393 to 2,791 s each on 16 vCPUs (AMD EPYC, Intel Xeon).", "r²SCAN response to a field in VASP, 3 runs (96 to 101 atoms): 791 to 2,065 s each on 16 vCPUs (AMD EPYC, Intel Xeon).", "r²SCAN+rVV10 force constants in VASP, 3 runs (96 to 101 atoms): 627 to 715 s each on 16 vCPUs (AMD EPYC, Intel Xeon).", "r²SCAN+rVV10 elastic constants in VASP, 5 runs (96 to 101 atoms): 787 to 1,897 s each on 16 vCPUs (AMD EPYC, Intel Xeon).", "HSE06 levels in VASP, 3 runs (96 to 101 atoms): 140 to 168 s each on 16 vCPUs (AMD EPYC).", "r²SCAN optical spectrum in VASP, 3 runs (96 to 101 atoms): 489 to 800 s each on 16 vCPUs (AMD EPYC)."]}